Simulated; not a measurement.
{"formula": "Rb2LiGaAs2", "space_group": "Ibam", "property": "spin–orbit splittings at the band edges", "method": {"name": "r²SCAN with spin–orbit coupling", "program": "dft", "known_error": "In our tests on 11 semiconductors with no atom heavier than tellurium, r²SCAN's split-off energies were typically 5% under the measured ones (in Carrier and Wei, arXiv:cond-mat/0403409), while its gaps are usually too narrow, and its spin splittings have had only one test against measurement (Sakano et al., arXiv:1205.3005)."}, "notes": ["The bands, and so the gap, were made self-consistent with spin–orbit coupling, with no atom moved.", "The crystal has an inversion, which with time reversal keeps every level twofold, so no band's spins are split.", "Coordinates of k are in the reciprocal axes of the conventional cell.", "The remaining notes are on the crystal's structure and ground state.", "The gap in r²SCAN+rVV10 is typically 20 to 30% too narrow, by our tests."], "structure": {"cell": {"a": 6.392, "b": 15.546, "c": 6.399}, "sites": [["Rb", "8j", 0.232, 0.1723, 0], ["Li", "4a", 0, 0, 0.25], ["Ga", "4b", 0.5, 0, 0.25], ["As", "8j", 0.2234, 0.4129, 0]], "relaxed_in": "r²SCAN+rVV10", "starting_structure": "a calculated one, made by putting other elements into a structure from the Materials Project or the Crystallography Open Database and relaxing it with the learned potential PET-OMat"}, "values": {"r²SCAN_gap_without_the_coupling_eV": 1.49, "r²SCAN_gap_with_the_coupling_eV": 1.44, "valence_top_at": "zone-boundary point k = (0, 1, 0)", "conduction_bottom_at": "near k = (0.5, 0.5, 0.44)", "valence_spin_splitting_meV": 0, "valence_spin_splitting_coefficient_α_eV_Å": 0, "conduction_spin_splitting_meV": 0, "conduction_spin_splitting_coefficient_α_eV_Å": 0}, "ground_state": {"method": "r²SCAN+rVV10", "program": "dft", "energy_above_hull_meV_per_atom": 0, "magnetic_order": "none"}, "notes_on_the_results": {"notes": ["Without the coupling, neither edge is a threefold level that lies clear of the other bands, so no split-off energy is given."]}, "run_times": {"this_property": ["r²SCAN single point, 2 runs (12 atoms): 10 s (32 k-points) and 19 s (120 k-points) on 4 vCPUs (Intel Xeon).", "r²SCAN single point with band energies, 3 runs (12 atoms, 32 k-points): from 15 s (bands at 15 k-points) to 27 s (bands at 48 k-points) on 4 vCPUs (Intel Xeon), summing to 59 s.", "r²SCAN+SOC single point with band energies (12 atoms, 32 k-points, with a search for the band edges over many further k-points): 8 s on 16 vCPUs (AMD EPYC).", "Together these used 8.0 vCPU-minutes."]}}